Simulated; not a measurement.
{"formula": "Gd2NF3", "space_group": "C2/m", "property": "band gap", "method": {"name": "HSE06, without phonons or spin–orbit coupling", "program": "dft", "known_error": "In our tests on ten ionic halides to which it gave 4 to 6 eV, HSE06 was 1.1 to 2.6 eV narrower than the measured band gap."}, "notes": ["Whether the gap is direct is judged in the zone of the magnetic cell, which is twice as large as the crystal's primitive cell and folds its bands.", "HSE06 with spin–orbit coupling isn't set up here for magnets.", "The remaining notes are on the crystal's structure and ground state.", "r²SCAN can choose the wrong magnetic order, or give one to a crystal that really has none."], "caution": "The crystal's structure or ground state is in some doubt; see the notes after the results.", "values": {"band_gap_eV": 4.16, "gap_type": "indirect", "least_direct_gap_eV": 4.54, "band_gap_with_spin_orbit_eV": null}, "structure": {"cell": {"a": 13.289, "b": 3.89, "c": 6.801, "beta": 99.84}, "sites": [["Gd", "4i", 0.1059, 0, 0.3859], ["Gd", "4i", 0.3775, 0, 0.1476], ["N", "4i", 0.0659, 0, 0.6977], ["F", "4i", 0.2004, 0, 0.0954], ["F", "4i", 0.3137, 0, 0.4699], ["F", "4i", 0.4312, 0, 0.8307]], "relaxed_in": "r²SCAN", "starting_structure": "a guess, made by putting other elements into another crystal's structure, and relaxing or resizing it with learned potentials"}, "ground_state": {"method": "r²SCAN", "program": "dft", "energy_above_hull_meV_per_atom": 0, "band_gap_eV": 3.06, "magnetic_order": "antiferromagnetic", "kind_of_order_is_decided_in_this_method": false}, "notes_on_the_results": {"notes": ["The remaining notes are on the crystal's structure and ground state.", "The magnetic order is undecided, since the lowest states are too close to rank with confidence.", "The gap depends on the order: in r²SCAN and on the same k-points, another state, with a net moment of 7.0 μB per formula unit, has a gap that is 0.09 eV narrower."]}, "run_times": {"this_property": ["HSE06 single point with band energies (24 atoms, 25 k-points, bands at 10 k-points, spin-polarised): 71 s on 16 vCPUs (Intel Xeon)."]}}